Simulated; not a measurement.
{"formula": "C24H18N10O10", "space_group": "P-1", "property": "electric field gradients and quadrupole couplings", "method": {"name": "r²SCAN+rVV10", "program": "dft", "known_error": "In our tests on 74 crystals, 83 quadrupole couplings of various elements lay typically 10% from the measured ones, and within 25% four times in five, though small ones can be far off."}, "notes": ["The gradients are for atoms at rest. Vzz is the tensor's principal value of largest size. A coupling is the size of eQVzz/h, for the isotope's tabulated quadrupole moment Q (Stone, IAEA, INDC(NDS)-0833, 2021). A site's number counts its element's sites in the structure's order.", "Our tests had no ²H, and no ¹⁴N in a molecule. Where water or a CH₃, NH₃ or NH₄ group turns, a measured coupling is an average, and can be far smaller."], "caution": "Some of these results are doubtful; see the notes after them.", "values": {"sites": {"C1": {"Vzz_1e21_V_per_m2": 3.55, "asymmetry": 0.27}, "C2": {"Vzz_1e21_V_per_m2": 3.0, "asymmetry": 0.63}, "C3": {"Vzz_1e21_V_per_m2": -2.86, "asymmetry": 0.6}, "C4": {"Vzz_1e21_V_per_m2": 3.79, "asymmetry": 0.22}, "C5": {"Vzz_1e21_V_per_m2": 3.09, "asymmetry": 0.12}, "C6": {"Vzz_1e21_V_per_m2": -2.83, "asymmetry": 0.72}, "C7": {"Vzz_1e21_V_per_m2": 2.42, "asymmetry": 0.25}, "C8": {"Vzz_1e21_V_per_m2": 3.27, "asymmetry": 0.69}, "C9": {"Vzz_1e21_V_per_m2": 3.86, "asymmetry": 0.27}, "C10": {"Vzz_1e21_V_per_m2": -2.91, "asymmetry": 0.87}, "C11": {"Vzz_1e21_V_per_m2": 3.44, "asymmetry": 0.21}, "C12": {"Vzz_1e21_V_per_m2": 3.2, "asymmetry": 0.16}, "H1": {"Vzz_1e21_V_per_m2": 2.78, "asymmetry": 0.06, "isotope": "2H", "quadrupole_coupling_size_MHz": 0.192, "highest_NQR_line_MHz": 0.147}, "H2": {"Vzz_1e21_V_per_m2": 2.86, "asymmetry": 0.05, "isotope": "2H", "quadrupole_coupling_size_MHz": 0.198, "highest_NQR_line_MHz": 0.151}, "H3": {"Vzz_1e21_V_per_m2": 2.81, "asymmetry": 0.04, "isotope": "2H", "quadrupole_coupling_size_MHz": 0.194, "highest_NQR_line_MHz": 0.148}, "H4": {"Vzz_1e21_V_per_m2": 2.74, "asymmetry": 0.08, "isotope": "2H", "quadrupole_coupling_size_MHz": 0.189, "highest_NQR_line_MHz": 0.146}, "H5": {"Vzz_1e21_V_per_m2": 3.02, "asymmetry": 0.2, "isotope": "2H", "quadrupole_coupling_size_MHz": 0.209, "highest_NQR_line_MHz": 0.167}, "H6": {"Vzz_1e21_V_per_m2": 2.74, "asymmetry": 0.07, "isotope": "2H", "quadrupole_coupling_size_MHz": 0.19, "highest_NQR_line_MHz": 0.145}, "H7": {"Vzz_1e21_V_per_m2": 2.83, "asymmetry": 0.2, "isotope": "2H", "quadrupole_coupling_size_MHz": 0.196, "highest_NQR_line_MHz": 0.157}, "H8": {"Vzz_1e21_V_per_m2": 2.79, "asymmetry": 0.03, "isotope": "2H", "quadrupole_coupling_size_MHz": 0.192, "highest_NQR_line_MHz": 0.146}, "H9": {"Vzz_1e21_V_per_m2": 2.88, "asymmetry": 0.04, "isotope": "2H", "quadrupole_coupling_size_MHz": 0.199, "highest_NQR_line_MHz": 0.151}, "O1": {"Vzz_1e21_V_per_m2": -22.3, "asymmetry": 0.63, "isotope": "17O", "quadrupole_coupling_size_MHz": 13.8, "highest_NQR_line_MHz": 3.88}, "O2": {"Vzz_1e21_V_per_m2": -22.7, "asymmetry": 0.6, "isotope": "17O", "quadrupole_coupling_size_MHz": 14.0, "highest_NQR_line_MHz": 3.97}, "O3": {"Vzz_1e21_V_per_m2": -22.3, "asymmetry": 0.64, "isotope": "17O", "quadrupole_coupling_size_MHz": 13.8, "highest_NQR_line_MHz": 3.88}, "O4": {"Vzz_1e21_V_per_m2": -22.3, "asymmetry": 0.64, "isotope": "17O", "quadrupole_coupling_size_MHz": 13.8, "highest_NQR_line_MHz": 3.87}, "O5": {"Vzz_1e21_V_per_m2": -13.6, "asymmetry": 0.46, "isotope": "17O", "quadrupole_coupling_size_MHz": 8.42, "highest_NQR_line_MHz": 2.43}, "N1": {"Vzz_1e21_V_per_m2": -9.15, "asymmetry": 0.29, "Vzz_axis": "at 59° to its shortest bond (to C)", "isotope": "14N", "quadrupole_coupling_size_MHz": 4.52, "highest_NQR_line_MHz": 3.72}, "N2": {"Vzz_1e21_V_per_m2": -2.34, "asymmetry": 0.19, "Vzz_axis": "at 62° to its shortest bond (to O)", "isotope": "14N", "quadrupole_coupling_size_MHz": 1.16, "highest_NQR_line_MHz": 0.923}, "N3": {"Vzz_1e21_V_per_m2": -2.22, "asymmetry": 0.04, "Vzz_axis": "at 62° to its shortest bond (to O)", "isotope": "14N", "quadrupole_coupling_size_MHz": 1.1, "highest_NQR_line_MHz": 0.835}, "N4": {"Vzz_1e21_V_per_m2": -5.51, "asymmetry": 0.45, "Vzz_axis": "at 88° to the line to its nearest atom, an H", "isotope": "14N", "quadrupole_coupling_size_MHz": 2.72, "highest_NQR_line_MHz": 2.35}, "N5": {"Vzz_1e21_V_per_m2": -11.1, "asymmetry": 0.42, "Vzz_axis": "at 58° to its shortest bond (to N)", "isotope": "14N", "quadrupole_coupling_size_MHz": 5.48, "highest_NQR_line_MHz": 4.69}}}, "structure": {"cell": {"a": 6.463, "b": 7.709, "c": 12.743, "alpha": 103.37, "beta": 98.48, "gamma": 97.39}, "sites": [["C", "2i", -0.0033, 0.0015, 0.2988], ["C", "2i", 0.0141, 0.5528, 0.744], ["C", "2i", 0.0605, 0.0507, 0.8141], ["C", "2i", 0.0523, 0.8455, 0.119], ["C", "2i", 0.0917, 0.4912, 0.3639], ["C", "2i", 0.1761, 0.9438, 0.3433], ["C", "2i", 0.2335, 0.7923, 0.1664], ["C", "2i", 0.263, 0.3243, 0.1923], ["C", "2i", 0.2968, 0.8418, 0.2802], ["C", "2i", 0.2956, 0.4508, 0.3844], ["C", "2i", 0.3611, 0.6776, 0.0989], ["C", "2i", 0.3822, 0.3636, 0.297], ["H", "2i", -0.0026, 0.8104, 0.0312], ["H", "2i", 0.02, 0.5596, 0.4299], ["H", "2i", 0.0955, 0.9189, 0.6508], ["H", "2i", 0.1715, 0.5196, 0.7633], ["H", "2i", 0.1359, 0.6259, 0.9559], ["H", "2i", 0.3257, 0.2563, 0.1225], ["H", "2i", 0.3532, 0.5142, 0.9468], ["H", "2i", 0.4382, 0.8015, 0.3177], ["H", "2i", 0.4628, 0.6741, 0.6887], ["O", "2i", 0.1936, 0.1328, 0.5144], ["O", "2i", 0.2758, 0.0177, 0.9662], ["O", "2i", 0.3217, 0.8841, 0.5046], ["O", "2i", 0.3548, 0.911, 0.8072], ["O", "2i", 0.4631, 0.345, 0.8572], ["N", "2i", 0.0685, 0.3656, 0.1711], ["N", "2i", 0.2357, 0.9907, 0.4628], ["N", "2i", 0.2449, 0.9896, 0.8664], ["N", "2i", 0.2747, 0.6001, 0.9943], ["N", "2i", 0.4018, 0.4978, 0.4949]], "relaxed_in": "r²SCAN+rVV10", "starting_structure": "a measured one from the Crystallography Open Database"}, "ground_state": {"method": "r²SCAN+rVV10", "program": "dft", "energy_above_hull_meV_per_atom": 435, "magnetic_order": "none"}, "notes_on_the_results": {"notes": ["By Löwdin's projections, N1's p orbital along the axis of Vzz holds 1.60 electrons, and the two across it 1.16 each on average; N4's p orbital along the axis of Vzz holds 1.61 electrons, and the two across it 1.31 each on average; N5's p orbital along the axis of Vzz holds 1.55 electrons, and the two across it 1.04 each on average. These counts move charge from anions to cations, so they compare only between sites with like neighbours, and to about 0.03 electron. In our tests such counts followed large changes of a gradient, but not always those of about 10%.", "Where the asymmetry is near 1, Vzz's sign and axis say little.", "The remaining notes are on the crystal's structure and ground state.", "Its volume ends 8% smaller than in the measured structure from which it began. The calculation leaves out thermal and zero-point expansion.", "In our tests on crystals of molecules, so narrow a gap in r²SCAN+rVV10 was typically 25 to 40% narrower than HSE06's, which may itself be too narrow."]}, "run_times": {"this_property": ["r²SCAN+rVV10 single point with electric field gradients (62 atoms, 80 k-points): 29 s on 16 vCPUs (AMD EPYC).", "r²SCAN+rVV10 single point (62 atoms, 80 k-points): 54 s on 16 vCPUs (Intel Xeon).", "Together these used 22 vCPU-minutes."]}}